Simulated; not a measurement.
{"formula": "YAgTe2", "space_group": "P3m1", "property": "relaxed structure and formation energy", "method": {"name": "r²SCAN+rVV10", "program": "dft", "known_error": "On compounds with a large volume per atom in our tests, it missed measured formation enthalpies by 0.06 eV per atom and volumes by 1.7% on average. Its competing phases and elements may have used any of our builds. Put on one zero, their energies agreed within 0.13 meV per atom in nine of ten, but about one magnetic run in fifty ended in another state."}, "notes": ["A learned potential took the relaxation's first steps, and DFT finished it. No distortion of lower symmetry was looked for, except any that an order of spins or orbitals brings, so the crystal may be unstable against one.", "The values with spin–orbit coupling rest on a further run, with no atom moved. All the others leave it out.", "The hull is built from a list of measured and predicted phases of these elements, in the same method. Most of those were relaxed by a learned potential and then loosely by DFT, which in a few left the potential's cell as it was.", "In our tests the cohesive energies of 22 transition metals missed by 0.4 eV per atom on average, and a compound carries its elements' errors in proportion.", "A label such as Te1 counts that element's sites, in the structure's order.", "The formation energy is relative to fcc Ag, hcp Y (ferromagnetic in r²SCAN+rVV10, unlike the real metal; the moments lower that metal by about 40 meV per Y atom) and trigonal Te.", "The relaxed crystal is itself among the listed phases, one from the Materials Project.", "r²SCAN+rVV10 puts Cu's and Ag's filled d levels too high, so such a compound's gap is typically 0.6 to 1.1 eV too narrow, and can close.", "With spin–orbit coupling a gap in r²SCAN+rVV10 is usually too narrow, so it needn't be nearer the real one than the gap without."], "values": {"formation_energy_eV_per_atom": -1.052, "energy_above_hull_meV_per_atom": 31, "cohesive_energy_eV_per_atom": 4.18, "band_gap_eV": 1.31, "gap_is_direct": false, "least_direct_gap_eV": 1.96, "density_g_per_cm3": 5.99, "volume_Å3_per_atom": 31.32, "magnetic_order": "none", "formation_energy_with_spin_orbit_eV_per_atom": -1.043, "band_gap_with_spin_orbit_eV": 1.07, "least_direct_gap_with_spin_orbit_eV": 1.77, "dimensions_of_bonding": 3, "is_polar": true, "nearest_neighbours_Å": {"Ag–Te": 2.74, "Y–Te": 3.04}, "neighbours": {"Ag": "4 Te (1 at 2.74 and 3 at 2.81 Å) [AgTe₄ tetrahedron, angles 105 to 113°]", "Y": "6 Te (3 at 3.04 and 3 at 3.14 Å) [YTe₆ octahedron, angles 88 to 94°]", "Te1": "1 Ag at 2.74 Å and 3 Y at 3.04 Å", "Te2": "3 Ag at 2.81 Å and 3 Y at 3.14 Å"}, "shortest_distances_of_other_pairs_Å": {"Ag–Y": 3.89}, "lowest_mixture_of_other_formulas": [{"formula": "Y2Te3", "space_group": "Fddd", "share_of_atoms": 0.625, "formation_energy_eV_per_atom": -1.685, "structure_is_from": "the Materials Project"}, {"formula": "Ag2Te", "space_group": "P2_1/c", "share_of_atoms": 0.375, "formation_energy_eV_per_atom": -0.081, "structure_is_from": "the Materials Project"}], "energy_above_that_mixture_meV_per_atom": 31}, "measured": ["Measured: density 6.6 g/cm³ (trigonal, CuScS2 type, X-ray)."], "structure": {"cell": {"a": 4.459, "c": 7.276}, "sites": [["Ag", "1a", 0, 0, 0], ["Y", "1b", "1/3", "2/3", 0.4011], ["Te", "1a", 0, 0, 0.6241], ["Te", "1c", "2/3", "1/3", 0.1536]], "relaxed_in": "r²SCAN+rVV10", "before_relaxation": {"source": "a calculated one from the Alexandria database", "space_group": "P3m1", "cell": {"a": 4.5, "c": 7.359}, "sites": [["Ag", "1a", 0, 0, 0], ["Y", "1b", "1/3", "2/3", 0.4018], ["Te", "1a", 0, 0, 0.6227], ["Te", "1c", "2/3", "1/3", 0.1559]]}}, "notes_on_the_results": {"notes": ["Through its 4 Te, Ag shares edges with 3 Y, and corners with 6 Ag (Ag–Te–Ag 105°) and 6 Y. Through its 6 Te, Y shares edges with 3 Ag and 6 Y, and corners with 6 Ag.", "Another structure of this formula, one from the Materials Project in space group P-42_1m, lies 29 meV per atom below the crystal. That structure has a formation energy of −1.082 eV per atom and 29.3 Å³ per atom, and is listed with 8 atoms in its primitive cell. On its own mesh of k-points, that structure's gap is 1.1 eV in r²SCAN+rVV10. The Materials Project or the COD lists a sample in that space group.", "No moments survive from a start with parallel spins.", "The band gap is indirect, from Γ to L. The least direct gap lies at a point near k = (0.16, 0, 0.06). Here k is in the reciprocal axes of the conventional cell."]}, "run_times": {"relaxation_and_ground_state": ["The learned potential PET-MAD, first guess at the structure, which DFT may not use (4 atoms): 10 s on 4 vCPUs (AMD EPYC).", "r²SCAN+rVV10 single point, 3 runs (4 atoms): from 5 s (75 k-points) to 12 s (100 k-points, spin-polarised) on 4 vCPUs (AMD EPYC), summing to 27 s.", "r²SCAN+rVV10 relaxation (4 atoms, 100 k-points, 5 steps): 14 s on 4 vCPUs (AMD EPYC).", "r²SCAN+rVV10 single point with band energies, 2 runs (4 atoms, 100 k-points): 7 s (bands at 44 k-points) and 13 s (bands at 69 k-points) on 4 vCPUs (AMD EPYC).", "r²SCAN+rVV10+SOC single point with band energies (4 atoms, 75 k-points, bands at 10 k-points): 12 s on 4 vCPUs (AMD EPYC).", "r²SCAN+rVV10+SOC single point with band energies (4 atoms, 75 k-points, with a search for the band edges over many further k-points): 6 s on 16 vCPUs (AMD EPYC).", "Together these used 7.1 vCPU-minutes."]}}